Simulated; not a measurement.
{"formula": "KBaCoH6", "space_group": "F-43m", "property": "band gap", "method": {"name": "HSE06, without phonons or spin–orbit coupling, but for the values that name the coupling", "program": "dft", "known_error": "In our tests on eight compounds of Cr, Fe, Co or Ni without moments, HSE06's gap was always wider than the measured one, by 0.5 to 2.3 eV, about as much as it lay above plain r²SCAN's."}, "notes": ["If this gap lies between the filled and the empty d levels of Co, HSE06 may overstate it, since in pyrite it sets such levels over 1 eV farther apart than GW does (Zhang and Jiang, 2021, Front. Chem. 9, 747972)."], "values": {"band_gap_eV": 4.29, "gap_type": "indirect", "valence_top_at": "Γ", "conduction_bottom_at": "X", "least_direct_gap_eV": 4.35, "least_direct_gap_at": "X", "band_gap_with_spin_orbit_eV": 4.24}, "structure": {"cell": {"a": 7.812}, "sites": [["K", "4a", 0, 0, 0], ["Ba", "4b", 0.5, 0.5, 0.5], ["Co", "4c", 0.25, 0.25, 0.25], ["H", "24g", 0.0515, 0.25, 0.25]], "relaxed_in": "r²SCAN", "starting_structure": "a calculated one, made by putting other elements into a structure from the Materials Project or the Crystallography Open Database and relaxing it with the learned potential PET-OMat"}, "ground_state": {"method": "r²SCAN", "program": "dft", "energy_above_hull_meV_per_atom": 0, "band_gap_eV": 2.33, "magnetic_order": "none"}, "notes_on_the_results": {"notes": ["The gap with spin–orbit coupling is HSE06's, less the 0.05 eV that the coupling takes from the gap in r²SCAN on this structure."]}, "run_times": {"this_property": ["HSE06 single point (9 atoms, 4×4×4 k-mesh): 12 s on 16 vCPUs (Intel Xeon).", "r²SCAN+SOC single point with band energies (9 atoms, 4×4×4 k-mesh, with a search for the band edges over many further k-points): 6 s on 16 vCPUs (AMD EPYC).", "Together these used 4.8 vCPU-minutes.", "Of these, the runs added for a study of the band edges with spin–orbit coupling (methods run: r²SCAN+SOC) used 96 vCPU-seconds.", "A calculation may also rest on runs that weren't added for it."]}}